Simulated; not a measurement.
{"formula": "Rb3CrBr6", "space_group": "R-3c", "property": "a calculation that gave no result", "of": {"calculation": "magnetocrystalline anisotropy", "settings": {"functional": "r2SCAN", "self-consistent": false}}, "method": {"name": "magnetocrystalline anisotropy, for the crystal as relaxed in r²SCAN+U+rVV10 (U = 1 eV on Cr)", "program": "dft"}, "notes": ["The remaining notes are on the crystal's structure and ground state.", "In our tests on five chlorides and bromides, the gap in r²SCAN with a U was up to 1.5 eV too narrow.", "r²SCAN+U+rVV10 can choose the wrong magnetic order, or give one to a crystal that really has none."], "caution": "The crystal's structure or ground state is in some doubt; see the notes after the results.", "structure": {"cell": {"a": 12.679, "c": 15.073}, "sites": [["Rb", "18e", 0.3671, 0, 0.25], ["Cr", "6b", 0, 0, 0], ["Br", "36f", 0.0214, 0.1716, 0.4008]], "relaxed_in": "r²SCAN+U+rVV10 (U = 1 eV on Cr)", "starting_structure": "a calculated one from the Alexandria database"}, "ground_state": {"method": "r²SCAN+U+rVV10", "program": "dft", "energy_above_hull_meV_per_atom": 18, "magnetic_order": "ferromagnetic", "kind_of_order_is_decided_in_this_method": false}, "notes_on_the_results": {"notes": ["The anisotropy is not settled, since the spins' response to spin–orbit coupling comes out unstable in second variation. Self-consistent runs, which don't need that response, weren't made. An unstable response may be the method's fault, or the calculated collinear order may be no minimum.", "The remaining notes are on the crystal's structure and ground state.", "The magnetic order is undecided, since the lowest states are too close to rank with confidence. The spins lie 7.5 Å or more apart and hardly couple, so they would be paramagnetic at all but the lowest temperatures."]}, "run_times": {"this_calculation": ["r²SCAN single point with force-theorem magnetic anisotropy, stopped by an error, 3 runs (20 atoms, 3×3×3 k-mesh, spin-polarised): 58 to 68 s each on 16 vCPUs, summing to 3.1 min.", "r²SCAN single point (20 atoms, 3×3×3 k-mesh, spin-polarised): 84 s on 4 vCPUs (Intel Xeon).", "pymatgen, Ewald sums of magnetic dipoles: 1 s on 4 vCPUs (AMD EPYC).", "Together these used 56 vCPU-minutes."]}}